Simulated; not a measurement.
{"formula": "Sr2USe4", "space_group": "Pbam", "property": "effective masses", "method": {"name": "r²SCAN+rVV10 without spin–orbit coupling or phonons, as the bare bands' conductivity masses, averaged over each edge's carriers at 300 K", "program": "The DFT code and BoltzTraP2 26.3.1"}, "notes": ["A carrier's mass is the harmonic mean over directions.", "The distance to the next band is the least at one k-point, among the states within 0.1 eV of the edge.", "The moments are held in their order, which a real crystal may have lost at 300 K. Another order, even of nearly the same energy, can halve or double a heavy mass.", "Values are capped at 50 mₑ. A heavier mass is only rough, and the interpolation's noise can make it far too light.", "In reality an actinide's 5f bands are much changed by spin–orbit coupling and by correlation, which are left out, so the figures for any edge that is made of them are only a rough guide.", "Coordinates of k are in the reciprocal axes of the conventional cell.", "The remaining notes are on the crystal's structure and ground state.", "A partly filled 5f shell has several states in r²SCAN, and a calculation can end in one that is up to 0.1 eV per atom above the lowest, with another gap and another ranking of the magnetic orders.", "The ground state's moments on uranium are the spins alone, without the orbital moments that spin–orbit coupling brings. The real moments on uranium, and their order, may be quite different, or they may vanish.", "r²SCAN puts the filled 5f levels of uranium too high and the empty ones too low, so the real gap may be much wider than r²SCAN's.", "With spin–orbit coupling a gap in r²SCAN+rVV10 is usually too narrow, so it needn't be nearer the real one than the gap without.", "r²SCAN+rVV10 can choose the wrong magnetic order, or give one to a crystal that really has none."], "caution": "Some of these results are doubtful; see the notes after them.", "values": {"electron_mass_mₑ": 4.5, "electron_masses_by_direction_mₑ": {"along c": 2.4, "along a": 4.7, "along b": 25}, "electron_density_of_states_mass_mₑ": 3.9, "effective_density_of_conduction_states_at_300_K_per_cm3": 1.9e+20, "conduction_bottom_at": "zone-boundary point k = (0.5, 0, 0.5)", "distance_to_the_next_conduction_band_of_its_spin_eV": 0.18, "hole_mass_mₑ": 2.5, "hole_masses_by_direction_mₑ": {"along c": 0.93, "along a": 9.1, "along b": "over 50"}, "hole_density_of_states_mass_mₑ": 3.8, "effective_density_of_valence_states_at_300_K_per_cm3": 1.9e+20, "valence_top_at": "zone-boundary point k = (0.5, 0.5, 0)", "distance_to_the_next_valence_band_of_its_spin_eV": 0.28}, "structure": {"cell": {"a": 7.658, "b": 12.487, "c": 4.388}, "sites": [["Sr", "4g", 0.088, 0.3169, 0], ["U", "2b", 0, 0, 0.5], ["Se", "4g", 0.2345, 0.0488, 0], ["Se", "4h", 0.1319, 0.7928, 0.5]], "relaxed_in": "r²SCAN+rVV10", "starting_structure": "a calculated one from the Alexandria database"}, "ground_state": {"method": "r²SCAN+rVV10", "program": "dft", "energy_above_hull_meV_per_atom": 19, "magnetic_order": "antiferromagnetic", "kind_of_order_is_decided_in_this_method": false}, "notes_on_the_results": {"notes": ["Holes, whose edge lies at the zone-boundary point k = (0.5, 0.5, 0): 0.93 mₑ along c, 9.13 along a and 6900 along b, with a harmonic mean of 2.54. Their density-of-states mass, with all bands and valleys, is 3.85 mₑ. At the edge's own wavevector, the next band of its spin lies 0.40 eV lower. Among the states within 0.1 eV of the edge, that vertical distance falls to about 0.28 eV.", "The gap of these bands, 0.60 eV, is well under HSE06's, 2.38, so their edges may be other states than the real ones, or have other shapes.", "The remaining notes are on the crystal's structure and ground state.", "The magnetic order is undecided, since the lowest states are too close to rank with confidence.", "The gap depends on the order: in r²SCAN+rVV10 and on the same k-points, another state, with a net moment of 2.0 μB per formula unit, has a gap that is 0.08 eV narrower."], "on_the_method": {"known_error": "We have no test on magnets or on bands as narrow as its electrons', whose masses depend strongly on the functional, and whose real carriers often hop as small polarons."}}, "run_times": {"this_property": ["r²SCAN+rVV10 single point with band energies, 6 runs (14 atoms, 135 k-points, spin-polarised): from 48 s (bands at 42 k-points) to 2.5 min (bands at 320 k-points) on 16 vCPUs (Intel Xeon), summing to 8.9 min.", "BoltzTraP2, band interpolation and Boltzmann transport (14 atoms, 10 bands, 388 irreducible k-points): 5 s on 4 vCPUs (AMD EPYC).", "Together these used 2.4 vCPU-hours."]}}